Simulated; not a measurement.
{"formula": "Mg3Ag", "space_group": "Pmmn", "property": "plasma frequency and Fermi velocity", "method": {"name": "r²SCAN", "program": "The DFT code and BoltzTraP2 26.3.1", "known_error": "In our tests on 28 metals, its plasma frequencies missed the measured ones by 13% in the median and were mostly too high, most of all in the magnets Fe and FeSn, at 1.7 and 2.6 times the measured."}, "notes": ["BoltzTraP2 interpolated the bands from 1440 irreducible k-points. The sums over the Fermi surface are at 300 K, without spin–orbit coupling. The plasma frequency is Drude's, unscreened. All electrons are taken to have one mean free path λ, which isn't calculated. Correlations that make electrons heavier are left out."], "values": {"plasma_frequency_eV": 6.93, "rms_fermi_velocity_1e5_m_per_s": 11.1, "resistivity_times_mean_free_path_1e-16_ohm_m2": 11.8, "lowest_plasma_frequency_eV": 6.89, "highest_plasma_frequency_eV": 7.01, "resistivity_times_mean_free_path_along_best_axis_1e-16_ohm_m2": 11.7, "resistivity_times_mean_free_path_along_worst_axis_1e-16_ohm_m2": 11.9}, "structure": {"origin_choice": 2, "cell": {"a": 4.854, "b": 6.095, "c": 5.353}, "sites": [["Mg", "2a", 0.25, 0.25, 0.1428], ["Mg", "4e", 0.25, 0.5004, 0.6676], ["Ag", "2b", 0.25, 0.75, 0.1783]], "relaxed_in": "r²SCAN", "starting_structure": "a calculated one from the Open Quantum Materials Database"}, "ground_state": {"method": "r²SCAN", "program": "dft", "energy_above_hull_meV_per_atom": 24, "magnetic_order": "none"}, "notes_on_the_results": {"notes": ["The plasma frequency is 7.01 eV along a, 6.89 along b and 6.89 along c, with a root mean square of 6.93. On their own k-mesh, these sums have 0.30 states per eV and atom at the Fermi level.", "The resistivity times λ is 11.7 × 10⁻¹⁶ Ω m² along a, 11.8 along c and 11.9 along b, with a harmonic mean of 11.8.", "The remaining notes are on the crystal's structure and ground state.", "Another structure of this formula, one built by analogy with a form of Mg₃Au, in space group P-3c1, lies 18 meV per atom below the crystal."]}, "run_times": {"this_property": ["r²SCAN single point with band energies (8 atoms, 300 k-points, bands at 96 k-points): 20 s on 4 vCPUs (Intel Xeon).", "r²SCAN single point with band energies, 6 runs (8 atoms, 300 k-points): from 5 s (bands at 320 k-points) to 18 s (bands at 1,440 k-points) on 16 vCPUs, summing to 74 s.", "BoltzTraP2, band interpolation and Boltzmann transport, 4 runs (8 atoms): from 12 s (6 bands, 546 irreducible k-points) to 18 s (6 bands, 1,440 irreducible k-points) on 4 vCPUs (AMD EPYC), summing to 59 s.", "Together these used 25 vCPU-minutes."]}}